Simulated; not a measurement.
{"material": "C2/m NbSb₂(001) on C2/m Ni₃Sn₄(20-1)", "family": "joints between two conductors", "design": {"substrate": "Ni3Sn4", "film": "NbSb2", "fit": 1}, "method": "One abrupt interface between two stoichiometric slabs in vacuum, at 0 K, with the film strained to the substrate. Indices are on the axes of each space group's standard setting. Each crystal was relaxed beforehand in r²SCAN+rVV10 in VASP. The learned potential PET-MAD ranked its faces and endings, and with D3 chose the arrangement, and but for magnetic metals and some other magnets set the film's thinning and inner displacements and each slab's far face, which DFT holds as they are. r²SCAN+rVV10 in our DFT code (PAW, 480 eV, dipole correction) relaxed up to 6 Å on each side of the interface, and the same atoms of each slab alone, for up to three pairs of endings. The values are those of the pair with the highest work of separation less the cost of its two cuts, which is the potential's less what the bare slabs gain in DFT.", "check_against_measurements": {"summary": "The works were compared with published values for 30 pairs. The 6 pairs of solid elements, whose values rest on estimated surface energies, were 0.27 J/m² off (root mean square), but the 24 of a metal on a carbide, nitride or boride, mostly measured as liquid drops and then raised by 28% (the median by which the solid metals' calculated surface energies exceed their liquids' measured surface tensions), were 1.3 J/m² too high on average, and their differences hardly beat predicting none (1.15 against 1.26 J/m²). The work functions of 41 faces, nearly all of elements, were 0.31 eV off, and 0.11 eV too low on average. Works between other compounds, and the distance, are unchecked. About a fifth of the library was added after this comparison: most of its magnets, ordered alloys and semimetals, every crystal of over 24 atoms, and those with Pr, Nd or a noble gas.", "properties": {"work of separation": {"bar": "missed, with an error in a change of 1.18 J/m², against a bar of 0.45 and 1.44 for predicting no change", "least_change_taken_as_resolved": "1.45 J/m²"}, "contact potential": {"bar": "missed, with an error in a change of 0.41 eV, against a bar of 0.30 and 0.82 for predicting no change", "least_change_taken_as_resolved": "0.45 eV"}}}, "warnings": ["Nothing tests how far the two crystals would react in time, or whether this interface could be grown. Other faces, endings or oxygen contents can give very different values."], "caution": "Some of these results are doubtful; see the notes after them.", "substrate": {"formula": "Ni3Sn4", "space_group": "C2/m", "lattice_lengths_A": [12.135, 4.041, 5.201], "face": "(20-1)", "cells_in_the_ending": 1, "outer_planes_before_relaxing": "Sn, Ni at 0.3 Å, Ni at 0.7 Å, Ni at 1.2 Å", "on_the_relaxed_bare_face": "each element's outermost atom lies at a depth of 0.0 Å for Sn and 0.5 Å for Ni", "bare_work_function_eV": 4.45}, "film": {"formula": "NbSb2", "space_group": "C2/m", "lattice_lengths_A": [10.262, 3.658, 8.371], "face": "(001)", "cells_in_the_ending": 1, "outer_planes_before_relaxing": "Nb, Sb at 0.6 Å, Sb at 2.2 Å, Nb at 2.8 Å", "on_the_relaxed_bare_face": "each element's outermost atom lies at a depth of 0.0 Å for Sb and 0.1 Å for Nb", "note": "The lattice lengths are the unstrained crystal's, and the bare levels the strained film's.", "bare_work_function_eV": 3.79}, "fit": "6 cells of NbSb₂(001) on 4 of Ni₃Sn₄(20-1), with [010] along [1-12], in 111.2 Å² and 156 atoms; the film is strained by +2.4% and −3.6% in the plane and +0.5% along its normal", "values": {"work_of_separation_J_per_m2": 2.41, "shortest_distance_across_A": 2.48, "contact_potential_eV": -0.66}, "standard_errors": {}, "definitions": {"work_of_separation_J_per_m2": "The energy to part the interface into two relaxed slabs, with the film still strained.", "shortest_distance_across_A": "The shortest distance between an atom of the substrate and one of the film.", "contact_potential_eV": "The film's work function less the substrate's, on the bare faces that join."}, "search": ["the learned potential PET-MAD, with D3's dispersion, relaxed 126 placings of 9 pairs of endings, and has a work of separation of 2.67 J/m² for this one", "Ni₃Sn₄ ends, before relaxing and in one cell of its face, in Sn, Ni at 0.3 Å, Ni at 0.7 Å, Ni at 1.2 Å", "NbSb₂ ends, before relaxing and in one cell of its face, in Nb, Sb at 0.6 Å, Sb at 2.2 Å, Nb at 2.8 Å"], "other_endings": ["in the same DFT with Ni₃Sn₄ ending in Sn₂, Sn at 1.6 Å, Ni at 1.9 Å, Ni at 2.4 Å, which ranks 0.39 J/m² behind: contact potential −0.94 eV and work of separation 2.04 J/m², with a bare work function of 4.73 eV for Ni₃Sn₄ and Nb–Sn nearest across (its joined cell's furthest atom, of Sn, moved 0.53 Å)", "in the same DFT with Ni₃Sn₄ ending in Sn, Sn at 1.3 Å, Ni at 1.7 Å, Ni at 2.1 Å (the cut goes through a plane of Sn₂, and leaves it partly filled, with Sn), which ranks 0.59 J/m² behind: contact potential −0.63 eV and work of separation 1.85 J/m², with a bare work function of 4.42 eV for Ni₃Sn₄ and Nb–Sn nearest across (its joined cell's furthest atom, of Sn, moved 1.32 Å; less sure, for a rearranged joined cell)"], "bonding": "shortest distance across 2.48 Å (Nb–Ni, the film's atom first); contacts within 1.17 times their covalent radii and 0.7 Å of both atoms' shortest: Nb–Ni 10.8 per nm² at 2.48–3.20 Å, Sb–Ni 4.5 per nm² at 2.53–2.89 Å, Nb–Sn 8.1 per nm² at 2.73–3.27 Å, Sb–Sn 2.7 per nm² at 2.92–3.19 Å", "structure": {"cell_A": [[-2.02, 6.879, 0.0], [-14.142, -6.879, 0.0], [0.0, 0.0, 40.32]], "symbols": "Sn Sn Sn Ni Ni Ni Sn Sn Sn Sn Ni Ni Ni Sn Sn Sn Sn Ni Ni Ni Sn Sn Sn Sn Ni Ni Ni Sn Sn Sn Sn Ni Ni Ni Sn Sn Sn Sn Ni Ni Ni Sn Sn Sn Sn Ni Ni Ni Sn Sn Sn Sn Ni Ni Ni Sn Sn Sn Sn Ni Ni Ni Sn Sn Sn Sn Ni Ni Ni Sn Sn Sn Sn Ni Ni Ni Sn Sn Sn Sn Ni Ni Ni Sn Sb Sb Nb Sb Sb Nb Sb Sb Nb Sb Sb Nb Sb Sb Nb Sb Sb Nb Sb Sb Nb Sb Sb Nb Sb Sb Nb Sb Sb Nb Sb Sb Nb Sb Sb Nb Sb Sb Nb Sb Sb Nb Sb Sb Nb Sb Sb Nb Sb Sb Nb Sb Sb Nb Sb Sb Nb Sb Sb Nb Sb Sb Nb Sb Sb Nb Sb Sb Nb Sb Sb Nb", "substrate_atoms": 84, "positions_from_the_learned_potential_A": [[-10.11, 2.36, 7.06], [-6.06, -2.14, 7.28], [-8.08, -0.07, 8.63], [-8.08, -2.72, 9.04], [-10.1, 1.39, 9.4], [-6.06, -1.28, 9.89], [-8.08, 2.89, 10.03], [-8.08, -1.81, 11.49], [-10.1, 0.52, 11.76], [-8.08, 2.7, 13.06], [-8.08, -0.02, 13.4], [-8.08, -2.73, 13.81], [-10.12, 1.4, 14.21], [-6.06, -1.28, 14.59], [-8.06, 0.88, 15.8], [-8.08, -3.65, 16.05], [-6.02, -1.53, 17.64], [-8.09, 2.74, 17.58], [-12.13, -0.14, 18.35], [-8.06, -2.75, 18.54], [-10.01, 1.36, 18.57], [-6.07, 2.36, 7.06], [-4.04, 4.74, 7.28], [-4.04, -0.07, 8.63], [-6.06, 4.16, 9.04], [-6.06, 1.39, 9.4], [-4.04, 5.6, 9.89], [-4.04, 2.89, 10.03], [-4.04, -1.81, 11.49], [-6.06, 0.52, 11.76], [-4.04, 2.7, 13.06], [-4.04, -0.02, 13.4], [-6.06, 4.15, 13.81], [-6.05, 1.43, 14.19], [-4.04, 5.6, 14.65], [-4.05, 0.9, 15.84], [-6.04, 3.29, 16.1], [-4.02, 5.36, 17.82], [-4.08, 2.76, 17.71], [-8.09, -0.15, 18.11], [-6.07, 4.13, 18.75], [-6.17, 1.44, 18.59], [-2.02, 2.36, 7.06], [-14.14, -2.14, 7.28], [-2.02, 6.81, 8.63], [-2.02, 4.16, 9.04], [-2.02, 1.39, 9.4], [-14.14, -1.28, 9.89], [-14.14, -3.99, 10.03], [-2.02, 5.07, 11.49], [-2.02, 0.52, 11.76], [-14.14, -4.18, 13.06], [-2.02, 6.85, 13.4], [-2.02, 4.15, 13.81], [-2.01, 1.4, 14.23], [-14.15, -1.29, 14.6], [-14.17, -6.05, 15.96], [-2.02, 3.23, 16.14], [-14.14, -1.59, 17.6], [-14.15, -4.26, 17.78], [-4.05, 0.02, 18.23], [-1.96, 4.14, 18.7], [-2.14, 1.59, 18.88], [-12.13, -4.52, 7.06], [-10.1, -2.14, 7.28], [-12.12, -0.07, 8.63], [-12.12, -2.72, 9.04], [-12.12, -5.49, 9.4], [-10.1, -1.28, 9.89], [-10.1, -3.99, 10.03], [-12.12, -1.81, 11.49], [-14.14, 0.52, 11.76], [-10.1, -4.18, 13.06], [-12.12, -0.02, 13.4], [-12.12, -2.73, 13.81], [-12.13, -5.5, 14.25], [-10.1, -1.29, 14.59], [-12.11, 0.82, 15.9], [-12.14, -3.69, 16.14], [-10.15, -1.62, 17.58], [-10.03, -4.24, 17.68], [-14.15, -6.86, 18.5], [-12.16, -2.81, 18.72], [-11.99, -5.4, 18.76], [-9.84, -2.84, 33.26], [-11.46, -5.22, 32.55], [-10.98, -3.21, 30.57], [-13.75, -4.21, 30.01], [-11.08, -5.14, 28.37], [-9.47, -2.69, 27.78], [-13.49, -4.14, 25.78], [-10.92, -3.18, 25.29], [-9.55, -4.62, 23.24], [-12.28, -5.67, 22.63], [-10.8, -3.05, 21.03], [-13.65, -4.08, 20.54], [-14.22, -6.28, 33.26], [-3.72, 5.1, 32.55], [-1.22, 0.23, 30.57], [-3.98, -0.77, 30.01], [-3.33, 5.18, 28.37], [-13.85, -6.13, 27.78], [-3.72, -0.7, 25.78], [-1.15, 0.26, 25.29], [-1.77, 5.7, 23.32], [-4.56, 4.67, 22.75], [-0.86, 0.18, 21.11], [-3.63, -0.68, 20.53], [-6.48, 4.04, 33.26], [-8.1, 1.66, 32.55], [-7.62, 3.67, 30.57], [-10.38, 2.67, 30.01], [-7.71, 1.74, 28.37], [-6.1, 4.19, 27.78], [-10.12, 2.74, 25.78], [-7.55, 3.7, 25.29], [-6.13, 2.27, 23.27], [-8.92, 1.23, 22.7], [-7.31, 3.78, 21.02], [-8.13, -3.91, 20.75], [-10.85, 0.6, 33.26], [-12.47, -1.78, 32.55], [-11.99, 0.23, 30.57], [-14.76, -0.77, 30.01], [-12.09, -1.7, 28.37], [-10.48, 0.75, 27.78], [-14.5, -0.7, 25.78], [-11.93, 0.26, 25.29], [-10.54, -1.16, 23.28], [-13.31, -2.19, 22.76], [-11.67, 0.28, 21.04], [-14.34, -0.83, 20.44], [-15.23, -2.84, 33.26], [-2.71, 1.66, 32.55], [-2.23, 3.67, 30.57], [-4.99, 2.67, 30.01], [-2.32, 1.74, 28.37], [-14.86, -2.69, 27.78], [-4.73, 2.74, 25.78], [-2.16, 3.7, 25.29], [-0.74, 2.23, 23.27], [-3.52, 1.23, 22.74], [-2.0, 3.82, 21.22], [-4.55, 2.73, 20.5], [-5.47, 0.6, 33.26], [-7.09, -1.78, 32.55], [-6.61, 0.23, 30.57], [-9.37, -0.77, 30.01], [-6.7, -1.7, 28.37], [-5.09, 0.75, 27.78], [-9.11, -0.7, 25.78], [-6.54, 0.26, 25.29], [-5.13, -1.2, 23.31], [-7.92, -2.12, 22.83], [-6.31, 0.27, 21.23], [-8.97, -0.78, 20.43]], "relaxed_positions_A": [[-10.11, 2.36, 7.06], [-6.06, -2.14, 7.28], [-8.08, -0.07, 8.63], [-8.08, -2.72, 9.04], [-10.1, 1.39, 9.4], [-6.06, -1.28, 9.89], [-8.08, 2.89, 10.03], [-8.08, -1.81, 11.49], [-10.1, 0.52, 11.76], [-8.08, 2.7, 13.06], [-8.08, -0.02, 13.4], [-8.08, -2.73, 13.81], [-10.12, 1.42, 14.19], [-6.05, -1.26, 14.62], [-8.07, 0.88, 15.82], [-8.08, -3.63, 16.08], [-6.0, -1.52, 17.69], [-8.06, 2.75, 17.58], [-12.09, -0.12, 18.43], [-8.06, -2.76, 18.61], [-9.97, 1.39, 18.62], [-6.07, 2.36, 7.06], [-4.04, 4.74, 7.28], [-4.04, -0.07, 8.63], [-6.06, 4.16, 9.04], [-6.06, 1.39, 9.4], [-4.04, 5.6, 9.89], [-4.04, 2.89, 10.03], [-4.04, -1.81, 11.49], [-6.06, 0.52, 11.76], [-4.04, 2.7, 13.06], [-4.04, -0.02, 13.4], [-6.06, 4.15, 13.81], [-6.05, 1.46, 14.19], [-4.04, 5.61, 14.66], [-4.03, 0.89, 15.86], [-6.0, 3.3, 16.11], [-4.01, 5.34, 17.9], [-4.05, 2.75, 17.72], [-8.08, -0.15, 18.17], [-6.07, 4.15, 18.83], [-6.15, 1.46, 18.61], [-2.02, 2.36, 7.06], [-14.14, -2.14, 7.28], [-2.02, 6.81, 8.63], [-2.02, 4.16, 9.04], [-2.02, 1.39, 9.4], [-14.14, -1.28, 9.89], [-14.14, -3.99, 10.03], [-2.02, 5.07, 11.49], [-2.02, 0.52, 11.76], [-14.14, -4.18, 13.06], [-2.02, 6.85, 13.4], [-2.02, 4.15, 13.81], [-2.01, 1.43, 14.22], [-14.15, -1.27, 14.64], [-14.18, -6.03, 15.95], [-2.02, 3.24, 16.15], [-14.12, -1.57, 17.65], [-14.15, -4.26, 17.78], [-4.02, 0.02, 18.25], [-1.91, 4.16, 18.79], [-2.14, 1.6, 18.96], [-12.13, -4.52, 7.06], [-10.1, -2.14, 7.28], [-12.12, -0.07, 8.63], [-12.12, -2.72, 9.04], [-12.12, -5.49, 9.4], [-10.1, -1.28, 9.89], [-10.1, -3.99, 10.03], [-12.12, -1.81, 11.49], [-14.14, 0.52, 11.76], [-10.1, -4.18, 13.06], [-12.12, -0.02, 13.4], [-12.12, -2.73, 13.81], [-12.13, -5.47, 14.24], [-10.1, -1.28, 14.62], [-12.09, 0.84, 15.92], [-12.14, -3.69, 16.15], [-10.14, -1.62, 17.61], [-10.04, -4.24, 17.72], [-14.15, -6.87, 18.49], [-12.16, -2.77, 18.81], [-12.0, -5.41, 18.8], [-9.88, -2.86, 33.34], [-11.5, -5.23, 32.63], [-11.02, -3.22, 30.66], [-13.78, -4.23, 30.09], [-11.11, -5.16, 28.46], [-9.5, -2.7, 27.86], [-13.52, -4.15, 25.86], [-10.95, -3.2, 25.37], [-9.58, -4.63, 23.29], [-12.35, -5.68, 22.71], [-10.88, -3.09, 21.11], [-13.68, -4.15, 20.58], [-14.26, -6.3, 33.34], [-3.75, 5.09, 32.63], [-1.25, 0.22, 30.66], [-4.02, -0.79, 30.09], [-3.36, 5.16, 28.46], [-13.88, -6.14, 27.86], [-3.76, -0.71, 25.86], [-1.18, 0.24, 25.37], [-1.81, 5.69, 23.4], [-4.6, 4.65, 22.8], [-0.92, 0.2, 21.22], [-3.69, -0.7, 20.6], [-6.51, 4.02, 33.34], [-8.13, 1.65, 32.63], [-7.65, 3.65, 30.66], [-10.41, 2.65, 30.09], [-7.74, 1.72, 28.46], [-6.14, 4.18, 27.86], [-10.16, 2.73, 25.86], [-7.58, 3.68, 25.37], [-6.18, 2.26, 23.33], [-8.97, 1.2, 22.74], [-7.37, 3.77, 21.1], [-8.23, -3.91, 20.84], [-10.89, 0.58, 33.34], [-12.51, -1.79, 32.63], [-12.03, 0.22, 30.66], [-14.79, -0.79, 30.09], [-12.12, -1.72, 28.46], [-10.51, 0.74, 27.86], [-14.53, -0.71, 25.86], [-11.96, 0.24, 25.37], [-10.58, -1.18, 23.35], [-13.37, -2.22, 22.79], [-11.74, 0.25, 21.12], [-14.43, -0.79, 20.5], [-15.27, -2.86, 33.34], [-2.74, 1.65, 32.63], [-2.26, 3.65, 30.66], [-5.03, 2.65, 30.09], [-2.35, 1.72, 28.46], [-14.89, -2.7, 27.86], [-4.77, 2.73, 25.86], [-2.19, 3.68, 25.37], [-0.8, 2.22, 23.37], [-3.57, 1.2, 22.82], [-2.02, 3.78, 21.29], [-4.63, 2.71, 20.61], [-5.5, 0.58, 33.34], [-7.12, -1.79, 32.63], [-6.64, 0.22, 30.66], [-9.4, -0.79, 30.09], [-6.73, -1.72, 28.46], [-5.13, 0.74, 27.86], [-9.15, -0.71, 25.86], [-6.57, 0.24, 25.37], [-5.16, -1.21, 23.38], [-7.95, -2.13, 22.91], [-6.35, 0.26, 21.27], [-9.09, -0.84, 20.48]], "largest_force_eV_per_A": 0.052}, "notes_on_the_results": {"warnings": ["NbSb₂ has few states at its Fermi level, which its faces, strain or doping can therefore move, and it's calculated without spin–orbit coupling."]}, "run_times": ["structure search with the learned potential PET-MAD and D3 (156 atoms): 659 s on 16 vCPUs (AMD EPYC).", "r²SCAN+rVV10 relaxation of a slab in our DFT code, 7 runs (72 to 156 atoms): 82 to 1,179 s each on 16 vCPUs (AMD EPYC, Intel Xeon).", "r²SCAN+rVV10 single point of a slab in our DFT code, 3 runs (156 atoms): 334 to 449 s each on 60 vCPUs (AMD EPYC, Intel Xeon).", "r²SCAN+rVV10 single point of a slab in our DFT code, 4 runs (72 to 84 atoms): 71 to 246 s each on 16 vCPUs (AMD EPYC)."]}